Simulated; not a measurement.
{"material": "amorphous SiO₂/largely crystalline HfO₂ with an oxide layer of 50% Ce and 50% Li", "family": "dipole layers between amorphous silica and largely crystalline hafnia", "design": {"dopant": "Li", "codopant": "Ce", "share": 50}, "added_cations_1e14_per_cm2": {"Ce": 3.63, "Li": 3.63}, "method": "Learned potentials made this structure. NEP89 quenched the two films, and PET-MAD relaxed them, and then, with every mass set to 25 u, melted the middle of the stack at 5000 K, held it at 3200 K for 4.5 ps, cooled it to 1400 K in 9 ps and then to 100 K, and relaxed it. r²SCAN at 500 eV (PAW, Γ point, dipole correction) then relaxed it for up to 12 steps, towards 0.12 eV/Å. Atoms tagged 0 stayed where the potentials put them, and those tagged 2 moved as one body. The undoped stacks' and crystalline oxides' values were calculated beforehand in the DFT code, with the same PAW files. A threshold shift is the vacuum step of a blank, which is the same stack with a layer of HfO₂, less this stack's.", "check_against_measurements": "This method missed its check: for six elements, differences between mean shifts were 0.32 V off, where 0.25 was allowed and predicting no change gives 0.44. That supports a large change's direction, and not its size. The other quantities are unchecked. No measured shift was compared for Ce. No measured shift was compared for Li.", "limits": "There is no silicon channel, gate metal or fixed charge, and the layer was put at the interface by hand. The potentials have no explicit long-range electrostatics. PET-MAD's energies favour large dipoles more than r²SCAN's do, so it probably exaggerates differences between layers. The slab's free faces can set its gap. The melt's height is fixed by an assumed volume for each oxide, which the added thickness mostly repeats.", "note": "This is one small glass. Its step scatters from glass to glass by 0.6 to 1.2 V, depending on the layer, so only the mean of many is a prediction. A state's shares are as the DFT code divides it among the atoms, and another division would give other shares.", "zero_of_the_shifts": "The blank only adds HfO₂ to HfO₂, which should shift nothing, yet its vacuum step lies 0.26 ± 0.05 V from that of the stack with no layer, for an unknown cause. So the zero of these shifts is unsure by about that much, and those from the blank were mostly more negative than the measured ones.", "threshold_shift_of_all_cells_V": {"mean": -0.729, "standard_error": 0.064, "cells": 121, "mean_from_the_stack_with_no_layer": -0.467}, "r2SCAN": {"vacuum_step_hafnia_less_silica_eV": -0.978, "slab_gap_eV": 1.4, "highest_filled_state_shares": {"Si": 0.0, "O": 0.9, "Hf": 0.05, "Ce": 0.05, "Li": 0.0}, "lowest_empty_state_shares": {"Si": 0.0, "O": 0.03, "Hf": 0.0, "Ce": 0.97, "Li": 0.0}, "threshold_shift_V": -0.565, "largest_force_left_eV_per_angstrom": 0.075, "dopants": {"Ce": {"effective_coordination_number": 4.68, "oxygen_bond_angstrom": 2.209, "share_of_its_oxygens_on_Si": 0.32, "share_of_its_oxygens_on_Hf": 0.68}, "Li": {"effective_coordination_number": 3.39, "oxygen_bond_angstrom": 2.012, "share_of_its_oxygens_on_Si": 0.64, "share_of_its_oxygens_on_Hf": 0.57}}, "Si_O_Si_bridges": 42, "oxygens_on_one_Si": 12, "O_O_bonds": 0}, "structure_from_the_learned_potentials": {"cell_angstrom": [10.5, 10.5, 28.0], "elements": "Si O Si Si Si O O O O Si O O Si O O O O O Si O O Si O O Si Si O Si O Si O O O O Si O O Si O Si O O O Si Si O Si Si Si O Si O O O Si O O O O O O O O Si O O O O O Si O O Hf O Hf O O O O O O Hf O O O Hf Hf O Hf O O Hf Hf Hf O O Hf O Hf O O Hf Hf Hf O Hf O O O Hf O O Hf Hf Hf O O O O O O Hf O O Hf O O O O O O O O O O Hf O O Hf Hf O O O O O Ce O Ce O Li O O O Ce O O Ce Li Li Li O O", "tags": "000010011100010000011100110110011101101110000110110000111001101111001000221212122212212122222111211121122122221122122121122111222221111112111111111111111111111111", "positions_angstrom": [[8.664, 9.329, 6.042], [10.185, 8.838, 5.981], [7.684, 6.596, 5.895], [7.259, 2.282, 8.321], [9.067, 7.078, 10.679], [2.057, 10.131, 5.963], [5.978, 1.662, 7.528], [6.781, 5.374, 12.903], [5.054, 5.445, 10.313], [2.777, 2.358, 8.92], [9.453, 3.037, 5.048], [3.985, 9.291, 7.438], [4.941, 5.082, 6.068], [10.095, 0.021, 9.457], [10.035, 4.465, 7.298], [1.264, 8.725, 8.027], [8.048, 9.364, 7.562], [1.68, 3.224, 8.095], [7.469, 8.053, 8.362], [8.166, 0.75, 14.523], [3.58, 7.425, 9.492], [2.243, 0.476, 11.373], [6.226, 5.941, 5.552], [8.746, 0.332, 5.432], [5.213, 4.409, 9.041], [4.101, 6.661, 10.842], [8.416, 2.32, 7.206], [9.202, 1.158, 10.286], [4.092, 3.258, 9.202], [5.539, 1.998, 5.982], [4.389, 0.881, 5.711], [10.441, 4.33, 12.152], [8.906, 5.468, 10.344], [7.743, 1.314, 9.538], [3.386, 0.126, 6.753], [2.356, 1.758, 10.366], [0.738, 4.899, 9.764], [2.026, 5.938, 5.916], [8.945, 7.226, 12.274], [4.908, 9.567, 11.42], [6.69, 3.7, 8.939], [6.88, 1.986, 5.059], [7.811, 8.13, 5.294], [4.512, 8.522, 8.74], [0.859, 4.606, 8.212], [8.983, 0.649, 11.818], [10.014, 4.265, 10.621], [1.22, 8.806, 6.406], [10.183, 2.811, 15.877], [2.942, 6.232, 11.877], [9.922, 4.499, 5.669], [8.8, 5.603, 5.273], [1.813, 5.718, 7.517], [5.887, 7.891, 8.221], [2.767, 5.522, 13.412], [4.924, 7.88, 11.672], [7.884, 7.911, 9.91], [4.932, 5.23, 7.672], [3.539, 5.602, 5.45], [1.755, 9.653, 10.523], [1.312, 1.01, 12.563], [0.9, 5.006, 5.152], [4.884, 9.688, 9.814], [0.599, 9.205, 9.473], [10.439, 7.849, 10.158], [9.78, 2.714, 10.137], [4.967, 3.49, 5.758], [1.839, 7.519, 5.663], [5.656, 8.788, 17.217], [8.409, 1.913, 5.635], [7.998, 6.759, 7.51], [3.024, 1.074, 7.996], [6.346, 5.3, 21.426], [7.458, 3.55, 21.135], [7.587, 8.753, 16.386], [10.179, 0.048, 20.938], [7.751, 0.066, 17.161], [7.789, 1.801, 22.949], [6.126, 5.261, 19.235], [4.98, 1.798, 22.901], [10.178, 3.543, 20.934], [3.682, 0.047, 22.524], [0.725, 8.593, 19.186], [2.21, 0.047, 21.132], [7.46, 0.052, 21.136], [10.016, 6.783, 18.78], [1.095, 1.797, 21.415], [5.271, 1.216, 16.892], [1.096, 8.797, 21.417], [2.538, 8.798, 22.947], [2.537, 1.8, 22.94], [8.934, 3.548, 22.522], [1.096, 5.296, 21.416], [5.175, 3.598, 18.62], [5.905, 1.846, 19.311], [3.432, 10.038, 18.509], [6.347, 8.802, 21.424], [6.465, 3.602, 17.085], [5.715, 7.257, 18.67], [8.922, 5.014, 18.449], [4.93, 0.05, 20.941], [2.349, 8.577, 17.886], [7.717, 5.223, 16.849], [8.934, 0.05, 22.524], [7.791, 5.299, 22.952], [10.213, 3.459, 18.885], [10.232, 1.798, 22.894], [4.981, 5.299, 22.9], [2.208, 7.047, 21.134], [6.344, 1.801, 21.425], [6.586, 8.67, 14.679], [5.948, 6.276, 16.746], [3.683, 7.047, 22.526], [3.68, 3.547, 22.524], [5.323, 10.491, 18.484], [10.177, 7.046, 20.934], [4.98, 8.797, 22.897], [2.801, 3.94, 13.321], [2.537, 5.297, 22.946], [8.239, 6.015, 15.114], [3.778, 7.053, 18.283], [8.936, 7.048, 22.525], [7.79, 8.804, 22.951], [0.885, 1.79, 19.234], [0.775, 7.812, 15.35], [8.128, 7.316, 17.824], [4.929, 7.048, 20.941], [10.232, 5.296, 22.89], [4.929, 3.548, 20.942], [2.209, 3.549, 21.129], [10.232, 8.793, 22.893], [3.663, 10.435, 11.989], [0.54, 6.748, 17.126], [9.397, 8.711, 15.418], [3.69, 4.43, 17.432], [7.18, 1.22, 12.903], [10.496, 2.835, 14.305], [7.458, 7.051, 21.141], [6.949, 1.776, 16.092], [4.025, 6.117, 16.335], [2.762, 7.655, 16.037], [6.387, 8.949, 19.445], [6.018, 2.134, 14.319], [8.908, 2.034, 18.504], [1.429, 6.294, 13.999], [10.06, 0.305, 18.309], [4.093, 5.896, 14.344], [8.722, 4.428, 13.516], [1.092, 9.483, 16.639], [1.271, 3.017, 12.908], [6.233, 10.094, 12.127], [0.843, 5.266, 19.316], [0.879, 8.968, 13.65], [6.83, 7.291, 13.271], [8.602, 3.398, 15.877], [7.829, 3.0, 12.358], [10.334, 0.186, 14.044], [4.446, 3.241, 13.895], [0.955, 7.49, 12.385], [1.777, 4.883, 17.683], [0.509, 3.665, 16.971], [10.287, 1.234, 16.249]]}, "structure_after_r2SCAN": {"cell_angstrom": [10.5, 10.5, 28.0], "elements": "Si O Si Si Si O O O O Si O O Si O O O O O Si O O Si O O Si Si O Si O Si O O O O Si O O Si O Si O O O Si Si O Si Si Si O Si O O O Si O O O O O O O O Si O O O O O Si O O Hf O Hf O O O O O O Hf O O O Hf Hf O Hf O O Hf Hf Hf O O Hf O Hf O O Hf Hf Hf O Hf O O O Hf O O Hf Hf Hf O O O O O O Hf O O Hf O O O O O O O O O O Hf O O Hf Hf O O O O O Ce O Ce O Li O O O Ce O O Ce Li Li Li O O", "tags": "000010011100010000011100110110011101101110000110110000111001101111001000221212122212212122222111211121122122221122122121122111222221111112111111111111111111111111", "positions_angstrom": [[8.664, 9.329, 6.042], [10.185, 8.838, 5.981], [7.684, 6.596, 5.895], [7.259, 2.282, 8.321], [9.096, 7.025, 10.613], [2.057, 10.131, 5.963], [5.978, 1.662, 7.528], [6.734, 5.477, 12.839], [5.066, 5.45, 10.304], [2.771, 2.352, 8.927], [9.453, 3.037, 5.048], [3.985, 9.291, 7.438], [4.941, 5.082, 6.068], [10.087, 0.002, 9.421], [10.035, 4.465, 7.298], [1.264, 8.725, 8.027], [8.048, 9.364, 7.562], [1.68, 3.224, 8.095], [7.469, 8.053, 8.362], [8.169, 0.777, 14.547], [3.58, 7.43, 9.482], [2.226, 0.459, 11.39], [6.226, 5.941, 5.552], [8.746, 0.332, 5.432], [5.21, 4.404, 9.038], [4.132, 6.678, 10.821], [8.416, 2.32, 7.206], [9.196, 1.142, 10.245], [4.087, 3.254, 9.212], [5.539, 1.998, 5.982], [4.389, 0.881, 5.711], [10.345, 4.278, 12.119], [8.888, 5.435, 10.25], [7.734, 1.289, 9.511], [3.386, 0.126, 6.753], [2.345, 1.724, 10.362], [0.732, 4.884, 9.767], [2.026, 5.938, 5.916], [9.033, 7.141, 12.211], [4.911, 9.579, 11.41], [6.688, 3.696, 8.936], [6.88, 1.986, 5.059], [7.811, 8.13, 5.294], [4.512, 8.522, 8.74], [0.859, 4.606, 8.212], [8.981, 0.642, 11.772], [9.982, 4.226, 10.577], [1.22, 8.806, 6.406], [10.176, 3.012, 15.842], [2.921, 6.287, 11.807], [9.922, 4.499, 5.669], [8.8, 5.603, 5.273], [1.813, 5.718, 7.517], [5.887, 7.891, 8.221], [2.705, 5.452, 13.262], [4.959, 7.893, 11.654], [7.893, 7.895, 9.912], [4.932, 5.23, 7.672], [3.539, 5.602, 5.45], [1.722, 9.629, 10.547], [1.318, 1.003, 12.591], [0.9, 5.006, 5.152], [4.879, 9.697, 9.806], [0.594, 9.201, 9.459], [10.457, 7.812, 10.102], [9.794, 2.682, 10.058], [4.967, 3.49, 5.758], [1.839, 7.519, 5.663], [5.634, 9.112, 17.044], [8.409, 1.913, 5.635], [7.998, 6.759, 7.51], [3.024, 1.074, 7.996], [6.224, 5.682, 21.287], [7.336, 3.932, 20.997], [7.56, 9.105, 16.212], [10.057, 0.43, 20.799], [7.787, 0.354, 17.157], [7.667, 2.183, 22.811], [6.041, 5.639, 19.099], [4.858, 2.179, 22.763], [10.056, 3.925, 20.795], [3.56, 0.429, 22.386], [0.565, 9.021, 18.919], [2.088, 0.428, 20.994], [7.338, 0.434, 20.997], [9.915, 7.179, 18.632], [0.972, 2.179, 21.276], [5.274, 1.395, 16.651], [0.974, 9.179, 21.278], [2.416, 9.18, 22.808], [2.415, 2.182, 22.802], [8.812, 3.929, 22.384], [0.974, 5.678, 21.277], [5.093, 3.961, 18.525], [5.721, 2.166, 19.14], [3.262, 10.293, 18.193], [6.225, 9.183, 21.285], [6.383, 3.885, 16.962], [5.573, 7.611, 18.491], [8.852, 5.391, 18.284], [4.808, 0.432, 20.803], [2.169, 8.84, 17.502], [7.63, 5.499, 16.713], [8.811, 0.432, 22.386], [7.669, 5.68, 22.813], [10.139, 3.858, 18.753], [10.11, 2.18, 22.755], [4.858, 5.681, 22.761], [2.086, 7.429, 20.995], [6.222, 2.182, 21.286], [6.511, 8.779, 14.55], [5.882, 6.564, 16.587], [3.561, 7.428, 22.387], [3.558, 3.929, 22.386], [5.141, 10.796, 18.299], [10.055, 7.428, 20.795], [4.858, 9.179, 22.758], [2.79, 3.889, 13.058], [2.415, 5.679, 22.807], [8.237, 6.137, 14.948], [3.655, 7.412, 18.03], [8.814, 7.43, 22.386], [7.668, 9.186, 22.812], [0.726, 2.16, 19.138], [0.694, 7.758, 15.023], [8.08, 7.692, 17.649], [4.807, 7.43, 20.802], [10.11, 5.678, 22.752], [4.807, 3.93, 20.803], [2.087, 3.931, 20.99], [10.11, 9.175, 22.754], [3.648, 10.401, 11.991], [0.551, 7.125, 17.035], [9.342, 8.784, 15.248], [3.599, 4.714, 17.361], [7.272, 1.217, 12.853], [10.493, 2.849, 14.287], [7.336, 7.433, 21.002], [6.972, 2.042, 16.012], [3.976, 6.29, 16.156], [2.665, 7.725, 15.731], [6.21, 9.304, 19.303], [6.223, 2.437, 14.19], [8.715, 2.488, 18.513], [1.355, 6.19, 13.845], [9.742, 0.689, 18.44], [4.008, 5.763, 14.246], [8.559, 4.399, 13.399], [1.146, 9.684, 16.0], [1.205, 2.988, 12.836], [6.235, 10.144, 12.092], [0.734, 5.644, 19.186], [0.775, 8.942, 13.414], [6.989, 7.436, 13.165], [8.596, 3.6, 15.819], [7.802, 2.983, 12.132], [10.507, 0.233, 14.26], [4.576, 3.523, 13.714], [1.084, 7.604, 12.067], [1.673, 5.326, 17.559], [0.471, 3.996, 16.849], [10.262, 1.486, 16.398]]}, "run_times": ["melt and quench of 2 cells with the learned potential PET-MAD, 64 runs (162 atoms): 2,129 to 5,358 s each on 4 vCPUs (AMD EPYC, Intel Xeon).", "r²SCAN relaxation, 128 runs (162 atoms): 332 to 5,263 s each on 16 vCPUs (AMD EPYC, Intel Xeon).", "HSE06 single point, 4 runs (162 atoms): 456 to 1,578 s each on 16 vCPUs (AMD EPYC, Intel Xeon)."]}